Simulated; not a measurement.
{"formula": "Ti6CoSe2", "space_group": "P-62m", "property": "relaxed structure and formation energy", "method": {"name": "r²SCAN", "program": "dft", "known_error": "On compounds other than oxides and halides in our tests, it missed measured formation enthalpies by 0.06 eV per atom and volumes by 1.6% on average. Its competing phases and elements may have used any of our builds. Put on one zero, their energies agreed within 0.13 meV per atom in nine of ten, but about one magnetic run in fifty ended in another state."}, "notes": ["A learned potential took the relaxation's first steps, and DFT finished it. No distortion of lower symmetry was looked for, except any that an order of spins or orbitals brings, so the crystal may be unstable against one.", "The hull is built from a list of measured and predicted phases of these elements, in the same method. Most of those were relaxed by a learned potential and then loosely by DFT, which in a few left the potential's cell as it was.", "In our tests the cohesive energies of 22 transition metals missed by 0.4 eV per atom on average, and a compound carries its elements' errors in proportion.", "The states at the Fermi level are averaged over about 0.1 eV.", "A label such as Ti1 counts that element's sites, in the structure's order.", "Our list of phases has no other structure of this formula, so none was compared."], "structure": {"cell": {"a": 6.917, "c": 3.346}, "sites": [["Ti", "3f", 0.4124, 0, 0], ["Ti", "3g", 0.7536, 0, 0.5], ["Co", "1a", 0, 0, 0], ["Se", "2d", "1/3", "2/3", 0.5]], "relaxed_in": "r²SCAN", "before_relaxation": {"source": "a calculated one from the Open Quantum Materials Database", "space_group": "P-62m", "cell": {"a": 6.942, "c": 3.335}, "sites": [["Ti", "3f", 0.4111, 0, 0], ["Ti", "3g", 0.753, 0, 0.5], ["Co", "1a", 0, 0, 0], ["Se", "2d", "1/3", "2/3", 0.5]]}}, "values": {"formation_energy_eV_per_atom": -0.705, "energy_above_hull_meV_per_atom": 8, "cohesive_energy_eV_per_atom": 4.91, "band_gap_eV": 0.0, "states_at_fermi_level_per_eV_per_atom": 0.62, "unenhanced_sommerfeld_coefficient_mJ_per_K2_per_mol_of_atoms": 1.45, "density_g_per_cm3": 6.04, "volume_Å3_per_atom": 15.4, "magnetic_order": "none", "dimensions_of_bonding": 3, "is_polar": false, "nearest_neighbours_Å": {"Ti–Co": 2.39, "Ti–Se": 2.66}, "neighbours": {"Ti1": "4 Se at 2.67 Å, 1 Co at 2.85 Å and 8 Ti (2 at 2.89, 4 at 3.00 and 2 at 3.35 Å)", "Ti2": "2 Co at 2.39 Å (89° apart), 2 Se at 2.66 Å and 10 Ti at 2.89 to 3.35 Å", "Co": "9 Ti (6 at 2.39 and 3 at 2.85 Å)", "Se": "9 Ti (3 at 2.66 and 6 at 2.67 Å)"}, "shortest_distances_of_other_pairs_Å": {"Co–Co": 3.35}, "lowest_mixture_of_other_formulas": [{"formula": "Ti45Se16", "space_group": "C2/m", "share_of_atoms": 0.521, "formation_energy_eV_per_atom": -0.739, "structure_is_from": "the Materials Project"}, {"formula": "Ti2Se", "space_group": "Pnnm", "share_of_atoms": 0.256, "formation_energy_eV_per_atom": -0.927, "structure_is_from": "the Materials Project"}, {"formula": "TiCo", "space_group": "Pm-3m", "share_of_atoms": 0.222, "formation_energy_eV_per_atom": -0.408, "structure_is_from": "the Materials Project"}], "energy_above_that_mixture_meV_per_atom": 8}, "notes_on_the_results": {"notes": ["Through its 4 Se, Ti1 shares edges with 8 Ti, and corners with 16 Ti (Ti–Se–Ti 68 to 141°). Through its 2 Se, Ti2 shares edges with 2 Ti, and corners with 12 Ti (Ti–Se–Ti 68 to 141°). That count leaves out Co.", "The formation energy is relative to ω-Ti (lower in r²SCAN than its usual form), ferromagnetic fcc Co (lower in r²SCAN than its usual form) and trigonal Se.", "The relaxed crystal is itself among the listed phases, one from OQMD.", "No lower state came from starting with parallel or opposed spins."]}, "run_times": {"relaxation_and_ground_state": ["The learned potential PET-OMat, first guess at the structure, which DFT may not use (9 atoms): 11 s on 4 vCPUs (AMD EPYC).", "r²SCAN single point, 12 runs: from 9 s (9 atoms, 275 k-points, light settings) to 50 s (18 atoms, 150 k-points, spin-polarised, light settings) on 4 vCPUs (AMD EPYC), summing to 4.7 min.", "r²SCAN single point, 5 runs (18 atoms, spin-polarised, light settings): from 25 s to 40 s (both of those: 216 k-points) on 16 vCPUs (AMD EPYC), summing to 2.6 min.", "r²SCAN relaxation (9 atoms, 396 k-points, 6 steps): 37 s on 4 vCPUs (AMD EPYC).", "r²SCAN relaxation (9 atoms, 735 k-points, 5 steps): 15 s on 16 vCPUs (AMD EPYC).", "r²SCAN single point with band energies (9 atoms, 432 k-points, bands at 162 k-points): 10 s on 16 vCPUs (AMD EPYC).", "Together these used 70 vCPU-minutes."]}}